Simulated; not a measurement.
{"formula": "ThRh3", "space_group": "Pm-3m", "property": "relaxed structure and ground state", "method": {"name": "MS2", "program": "VASP 6.6.1", "in_general": "The crystal is relaxed with density functional theory in VASP, a plane-wave PAW code, using MS2, a meta-GGA functional, with spin. DFT starts from a learned potential's guess (PET-MAD or PET-OMat) where that lies near the starting structure, and from the starting structure too where the guess goes far. A few collinear magnetic orders are tried wherever a moment survives, and the relaxation keeps the starting symmetry unless such an order lowers it. All this is at 0 K, for perfectly ordered crystals, without zero-point energy, spin–orbit coupling, a Hubbard U or long-range dispersion forces. VASP gives the energies, forces and stresses, and our own optimiser moves the atoms and the cell, with the stress corrected for the finite cutoff. In our tests, runs on one structure settled in states up to 0.17 eV per atom apart, and volumes were up to 8% too small."}, "notes": ["Thorium has no stable isotope, so this crystal is radioactive."], "structure": {"cell": {"a": 4.07}, "sites": [["Th", "1a", 0, 0, 0], ["Rh", "3c", 0, 0.5, 0.5]], "relaxed_in": "MS2", "starting_structure": "a measured one from the Crystallography Open Database", "before_relaxation": {"space_group": "Pm-3m", "cell": {"a": 4.146}, "sites": [["Th", "1a", 0, 0, 0], ["Rh", "3c", 0, 0.5, 0.5]]}}, "values": {"volume_Å3_per_atom": 16.85, "density_g_per_cm3": 13.32, "formation_energy_eV_per_atom": -0.695, "band_gap_eV": 0.0, "magnetic_order": "none"}, "measured": ["Measured at an unlisted temperature: a = 4.146 Å (Murabayashi and Kleykamp, Journal of the Less-Common Metals 39, 235, 1975; COD 1522560). The relaxed volume is 5.4% smaller."], "notes_on_the_results": {"notes": ["Relaxed ThRh₃: space group Pm-3m, 4 atoms in the primitive cell, 16.85 Å³ per atom, 13.32 g/cm³", "Neighbours: Th has 12 Rh at 2.88 Å [cuboctahedron]. Rh has 4 Th at 2.88 Å and 8 Rh at 2.88 Å [cuboctahedron].", "Formation energy: −0.695 eV per atom, from fcc Th (space group Fm-3m) and fcc Rh (space group Fm-3m).", "Magnetism: no moments. No lower state came from starting with parallel or opposed spins.", "Band gap (MS2): none, so it is a metal. The density of states at the Fermi level, averaged over about 0.1 eV, is 0.70 per eV per atom."]}, "run_times": {"this_calculation": ["VASP, MS2 single point, 8 runs (light settings): from 39 s (4 atoms, 432 k-points) to 6.8 min (8 atoms, 6×6×6 k-mesh, spin-polarised) on 4 vCPUs (AMD EPYC), summing to 23 min.", "The learned potential PET-OMat, finite-difference Hessian to precondition DFT's relaxation, 2 runs (4 atoms): 8 to 11 s each on 4 vCPUs.", "VASP, MS2 relaxation (4 atoms, 250 k-points, 3 steps): 1.8 min on 4 vCPUs (AMD EPYC).", "VASP, MS2 relaxation (4 atoms, 13×13×13 k-mesh, 3 steps): 2.1 min on 16 vCPUs (AMD EPYC).", "VASP, MS2 single point with band energies (4 atoms, 686 k-points, bands at 78 k-points): 1.9 min on 4 vCPUs (AMD EPYC).", "Together these used 2.3 vCPU-hours."]}}